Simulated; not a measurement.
{"formula": "Cs2NaTi3F12", "space_group": "R-3m", "property": "effective masses", "method": {"name": "r²SCAN+U without spin–orbit coupling or phonons, as the bare bands' conductivity masses, averaged over each edge's carriers at 300 K", "program": "The DFT code and BoltzTraP2 26.3.1"}, "notes": ["A carrier's mass is the harmonic mean over directions.", "The distance to the next band is the least at one k-point, among the states within 0.1 eV of the edge.", "A density-of-states mass is that of one band with both spins which would hold as many carriers.", "The moments are held in their order, which a real crystal may have lost at 300 K. Another order, even of nearly the same energy, can halve or double a heavy mass.", "Values are capped at 50 mₑ. A heavier mass is only rough, and the interpolation's noise can make it far too light.", "These masses can depend strongly on the U, and with the same U two codes differed by a quarter in one of our tests. Real carriers in such a crystal may hop as small polarons, which are left out.", "Coordinates of k are in the reciprocal axes of the conventional cell.", "The remaining notes are on the crystal's structure and ground state.", "In our tests on five chlorides and bromides, the gap in r²SCAN with a U was up to 1.5 eV too narrow. We have tested no fluoride, whose gap may be several eV too narrow.", "r²SCAN+U can choose the wrong magnetic order, or give one to a crystal that really has none.", "A U can give moments to a compound with one d electron that really has none, as it does the metal SrVO₃, and VO₂, whose ions really pair."], "caution": "Some of these results are doubtful; see the notes after them.", "structure": {"cell": {"a": 7.615, "c": 18.236}, "sites": [["Cs", "6c", 0, 0, 0.3799], ["Na", "3a", 0, 0, 0], ["Ti", "9d", 0.5, 0, 0.5], ["F", "18h", 0.1317, 0.8683, 0.178], ["F", "18h", 0.1493, 0.8507, 0.9364]], "relaxed_in": "r²SCAN+U (U = 1.4 eV on Ti)", "starting_structure": "a calculated one from the Alexandria database"}, "values": {"electron_mass_mₑ": 12, "electron_masses_by_direction_mₑ": {"in the ab plane": 9.3, "along c": 34}, "electron_density_of_states_mass_mₑ": 5.3, "effective_density_of_conduction_states_at_300_K_per_cm3": 3.1e+20, "conduction_bottom_at": "zone-boundary point k = (0, 0, 1.5)", "distance_to_the_next_conduction_band_of_its_spin_eV": 0.04, "distance_to_the_conduction_bottom_of_the_other_spin_eV": 0.67, "hole_mass_mₑ": 11, "hole_masses_by_direction_mₑ": {"in the ab plane": 7.6, "along c": "over 50"}, "hole_density_of_states_mass_mₑ": 7.3, "effective_density_of_valence_states_at_300_K_per_cm3": 5e+20, "valence_top_at": "zone-boundary point k = (0, 0, 1.5)", "distance_to_the_next_valence_band_of_its_spin_eV": 0.14, "distance_to_the_valence_top_of_the_other_spin_eV": "over 3"}, "ground_state": {"method": "r²SCAN+U", "program": "dft", "energy_above_hull_meV_per_atom": 0, "magnetic_order": "ferromagnetic", "kind_of_order_is_decided_in_this_method": false}, "notes_on_the_results": {"notes": ["Holes, whose edge lies at the zone-boundary point k = (0, 0, 1.5): 7.57 mₑ in the ab plane and 210 along c, with a harmonic mean of 11.1. Their density-of-states mass, that of one band with both spins which would hold as many carriers as all their valleys do, is 7.32 mₑ. At the edge's own wavevector, the next band of its spin lies 0.49 eV lower. Among the states within 0.1 eV of the edge, that vertical distance falls to about 0.14 eV. The other spin's edge lies about 4.59 eV lower.", "The remaining notes are on the crystal's structure and ground state.", "The magnetic order is undecided, since the lowest states are too close to rank with confidence."], "on_the_method": {"known_error": "We have no test on magnets or on bands as narrow as its electrons' and holes', whose masses depend strongly on the functional and the U, and whose real carriers often hop as small polarons."}}, "run_times": {"this_property": ["r²SCAN+U single point with band energies, 5 runs (18 atoms, 128 k-points, spin-polarised): from 14 s (bands at 26 k-points) to 63 s (bands at 320 k-points) on 16 vCPUs, summing to 2.8 min.", "BoltzTraP2, band interpolation and Boltzmann transport (18 atoms, 9 bands, 205 irreducible k-points): 4 s on 4 vCPUs (AMD EPYC).", "Together these used 45 vCPU-minutes."]}}